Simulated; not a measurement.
{"formula": "Lu2Si2O7", "space_group": "P4_32_12", "property": "Seebeck coefficient against doping and temperature", "of": {"carriers": "electrons"}, "method": {"name": "Boltzmann equation at a constant relaxation time, on HSE06's bands with spin–orbit coupling, as our own script fitted them to its levels and r²SCAN's", "program": "The DFT code and BoltzTraP2 26.3.1", "known_error": "In our only tests with gaps over 1 eV in r²SCAN, on three oxides and TiCoSb, whose gaps reach 2.2 eV, it fell short of all 14 measured coefficients, typically by a third."}, "notes": ["BoltzTraP2 interpolated the bands from 65 k-points that symmetry leaves distinct, and misses further points near the edges by about 3 meV.", "Each mass is that of one parabolic band with as many electrons and the same conductivity or Seebeck coefficient.", "The values without an axis are for grains of all orientations side by side.", "While one sign of carrier conducts, the coefficient depends on how the relaxation time changes with energy, and not on its length. The second set of values has scattering in proportion to the density of states, which in doped crystals missed measurements by more, nearly always falling short, and sometimes had the wrong sign.", "The highest power factor is sought among the dopings of 10¹⁷ to 10²¹ per cm³ that give the coefficient the carriers' own sign, and leave the Fermi level within 0.5 eV of the gap.", "Doping only moves the Fermi level in the static crystal's bands, which is crude at 10²¹ per cm³. Phonon drag and polarons are left out, and whether the crystal can be so doped or so heated isn't calculated.", "The remaining notes are on the crystal's structure and ground state.", "A real form can lie above another if it is made at high pressure or temperature. DFT can also misrank two forms, as r²SCAN puts rutile above anatase, and hcp Co above bcc.", "The gap in r²SCAN is typically 20 to 30% too narrow, by our tests."], "caution": "Some of these results are doubtful; see the notes after them.", "values": {"net_doping_per_cm3": [1e+18, 1e+19, 1e+20, 1e+21], "seebeck_coefficient_microvolt_per_K": {"300 K": [-392, -202, -63, null], "600 K": [-482, -287, -116, null], "900 K": [-535, -338, -156, null]}, "seebeck_coefficient_with_scattering_by_density_of_states_microvolt_per_K": {"300 K": [-342, -159, -35, null], "600 K": [-430, -236, -71, null], "900 K": [-478, -282, -101, null]}, "seebeck_coefficient_by_axis_microvolt_per_K": {"a": {"300 K": [-392, -202, -61, null], "600 K": [-480, -284, -112, null], "900 K": [-530, -334, -150, null]}, "c": {"300 K": [-393, -204, -64, null], "600 K": [-485, -290, -121, null], "900 K": [-542, -345, -164, null]}}, "conductivity_over_relaxation_time_1e18_per_ohm_m_s": {"300 K": [0.061, 0.6, 5.5, null], "600 K": [0.057, 0.57, 5.3, null], "900 K": [0.053, 0.53, 4.9, null]}, "conductivity_over_relaxation_time_by_axis_1e18_per_ohm_m_s": {"a": {"300 K": [0.056, 0.56, 5.0, null], "600 K": [0.053, 0.52, 4.8, null], "900 K": [0.048, 0.47, 4.3, null]}, "c": {"300 K": [0.07, 0.69, 6.5, null], "600 K": [0.067, 0.67, 6.3, null], "900 K": [0.063, 0.63, 6.0, null]}}, "fermi_level_above_the_conduction_band_bottom_eV": {"300 K": [-0.05, 0.02, 0.16, null], "600 K": [-0.16, -0.04, 0.15, null], "900 K": [-0.29, -0.11, 0.12, null]}, "conductivity_mass_in_electron_masses": {"300 K": [0.47, 0.47, 0.51, null], "600 K": [0.49, 0.49, 0.53, null], "900 K": [0.53, 0.54, 0.58, null]}, "seebeck_mass_in_electron_masses": {"300 K": [0.45, 0.46, 0.46, null], "600 K": [0.46, 0.46, 0.46, null], "900 K": [0.46, 0.46, 0.46, null]}, "highest_power_factor_over_relaxation_time_1e10_W_per_m_K2_s": {"300 K": 2.8, "600 K": 7.2, "900 K": 12}, "doping_at_that_power_factor_per_cm3": {"300 K": 2e+19, "600 K": 7e+19, "900 K": 1e+20}, "seebeck_coefficient_at_that_power_factor_microvolt_per_K": {"300 K": -138, "600 K": -142, "900 K": -153}, "gap_of_these_bands_eV": 7.02}, "structure": {"cell": {"a": 6.556, "c": 11.953}, "sites": [["Lu", "8b", 0.1247, 0.3523, 0.3841], ["Si", "8b", 0.0987, 0.1528, 0.8721], ["O", "4a", 0.185, 0.185, 0], ["O", "8b", 0.0286, 0.0684, 0.6248], ["O", "8b", 0.0535, 0.6649, 0.3238], ["O", "8b", 0.1385, 0.3058, 0.2017]], "relaxed_in": "r²SCAN", "starting_structure": "a measured one from the Crystallography Open Database"}, "ground_state": {"method": "r²SCAN", "program": "dft", "energy_above_hull_meV_per_atom": 9, "magnetic_order": "none"}, "notes_on_the_results": {"notes": ["The bands are r²SCAN's, corrected by a fit to HSE06's own levels at 46 k-points. Near the edges the fit misses a point that is left out of it by about 11 meV, on average.", "The bands have a gap of 7.02 eV, against a gap of 5.77 eV in r²SCAN with spin–orbit coupling.", "Within 0.3 eV of their bottom, the conduction bands have minima at Γ (one valley). Near the valence band's top the fit misses one of HSE06's own levels by 80 meV.", "A null Seebeck coefficient at one doping is where the Fermi level would lie over 0.5 eV beyond the gap, which wasn't calculated.", "The remaining notes are on the crystal's structure and ground state.", "The crystal lies 9 meV per atom above another structure of this formula, a measured one (COD 8100597) in space group C2/m."]}, "run_times": {"this_property": ["r²SCAN+SOC single point with band energies, 6 runs (44 atoms, 16 k-points): from 30 s (bands at 4 k-points) to 3.7 min (bands at 33 k-points) on 16 vCPUs, summing to 11 min.", "Gaussian-process model of a hybrid's correction to the bands, 4 runs: 1 to 2 s each on 4 vCPUs (AMD EPYC), summing to 7 s.", "HSE06+SOC single point with band energies, 7 runs (44 atoms, 8 k-points, bands at 6 k-points, light settings): 4.6 to 16 min each on 32 vCPUs, summing to 84 min.", "BoltzTraP2, band interpolation and Boltzmann transport (44 atoms, 108 bands, 65 irreducible k-points): 9 s on 4 vCPUs (AMD EPYC).", "BoltzTraP2, band interpolation and search for valleys (44 atoms, 108 bands, 65 irreducible k-points): 3 s on 4 vCPUs (AMD EPYC).", "Together these used 48 vCPU-hours."]}}